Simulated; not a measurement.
{"formula": "BaPd3AsP", "space_group": "Cmcm", "property": "electric field gradients and quadrupole couplings", "method": {"name": "r²SCAN", "program": "dft", "known_error": "In our tests on 74 crystals, 83 quadrupole couplings of various elements lay typically 10% from the measured ones, and within 25% four times in five, though small ones can be far off."}, "notes": ["The gradients are for atoms at rest. Vzz is the tensor's principal value of largest size. A coupling is the size of eQVzz/h, for the isotope's tabulated quadrupole moment Q (Stone, IAEA, INDC(NDS)-0833, 2021). A site's number counts its element's sites in the structure's order."], "caution": "Some of these results are doubtful; see the notes after them.", "structure": {"cell": {"a": 6.814, "b": 12.16, "c": 6.334}, "sites": [["Ba", "4c", 0, 0.2461, 0.25], ["Pd", "4c", 0, 0.7684, 0.25], ["Pd", "8e", 0.2978, 0, 0], ["As", "4c", 0, 0.9643, 0.25], ["P", "4c", 0, 0.5839, 0.25]], "relaxed_in": "r²SCAN", "starting_structure": "a calculated one from the Alexandria database"}, "values": {"sites": {"Ba": {"Vzz_1e21_V_per_m2": -1.16, "asymmetry": 0.18, "isotope": "137Ba", "quadrupole_coupling_size_MHz": 6.63, "highest_NQR_line_MHz": 3.33}, "Pd1": {"Vzz_1e21_V_per_m2": null}, "Pd2": {"Vzz_1e21_V_per_m2": null}, "As": {"Vzz_1e21_V_per_m2": -17.5, "asymmetry": 0.56, "Vzz_axis": "along b (towards a neighbouring Pd)", "isotope": "75As", "quadrupole_coupling_size_MHz": 132, "highest_NQR_line_MHz": 69.2}, "P": {"Vzz_1e21_V_per_m2": -4.23, "asymmetry": 0.7}}}, "ground_state": {"method": "r²SCAN", "program": "dft", "energy_above_hull_meV_per_atom": 83, "magnetic_order": "none"}, "notes_on_the_results": {"notes": ["In 10²¹ V/m², Vzz comes out as −19.9 (asymmetry 0.14) at Pd1 and +7.37 (asymmetry 0.19) at Pd2. That isn't given as a value, since it's what is left of large parts that cancel, on which our codes have disagreed.", "By Löwdin's projections, As's p orbital along the axis of Vzz holds 1.37 electrons, and the two across it 1.18 each on average. These counts move charge from anions to cations, so they compare only between sites with like neighbours, and to about 0.03 electron. In our tests an imbalance of under 0.2 electron followed the gradient poorly.", "At Ba and P, a coarser mesh of k-points may change the gradient by up to a quarter, or by 0.04 × 10²¹ V/m² where it is small."]}, "run_times": {"this_property": ["r²SCAN single point with electric field gradients (12 atoms, 720 k-points): 30 s on 16 vCPUs (Intel Xeon).", "r²SCAN single point with electric field gradients (12 atoms, 320 k-points): 46 s on 4 vCPUs (Intel Xeon).", "r²SCAN single point (12 atoms, 320 k-points): 63 s on 4 vCPUs (Intel Xeon).", "Together these used 15 vCPU-minutes."]}}